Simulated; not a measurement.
{"formula": "RbLuMgSe3", "space_group": "Cmcm", "property": "band gap", "method": {"name": "HSE06, without phonons or spin–orbit coupling, but for the values that name the coupling", "program": "dft", "known_error": "In our tests on 150 semiconductors to which it gave 1 to 4 eV, HSE06 missed the measured gap by 0.3 eV on average, and was up to about 1 eV too narrow in ionic ones."}, "notes": ["The change that spin–orbit coupling makes to the gap is from HSE06 made self-consistent with it.", "In our tests on 16 gaps under 4 eV, HSE06 with the coupling was 0.2 eV narrower than measured on average, and it can be 1 eV narrower in an ionic crystal.", "Coordinates of k are in the reciprocal axes of the conventional cell."], "values": {"band_gap_eV": 3.35, "gap_type": "indirect", "valence_top_at": "Γ", "conduction_bottom_at": "zone-boundary point k = (0, 1, 0)", "least_direct_gap_eV": 3.46, "least_direct_gap_at": "zone-boundary point k = (0, 1, 0)", "band_gap_with_spin_orbit_eV": 3.22, "least_direct_gap_with_spin_orbit_eV": 3.31}, "structure": {"cell": {"a": 4.151, "b": 15.085, "c": 10.892}, "sites": [["Rb", "4c", 0, 0.2586, 0.25], ["Lu", "4a", 0, 0, 0], ["Mg", "4c", 0, 0.5398, 0.25], ["Se", "4c", 0, 0.9405, 0.25], ["Se", "8f", 0, 0.3773, 0.5505]], "relaxed_in": "r²SCAN+rVV10", "starting_structure": "a calculated one from the Open Quantum Materials Database"}, "ground_state": {"method": "r²SCAN+rVV10", "program": "dft", "energy_above_hull_meV_per_atom": 38, "band_gap_eV": 2.84, "magnetic_order": "none"}, "run_times": {"this_property": ["HSE06 single point with band energies, 2 runs (12 atoms): 28 s (12 k-points, bands at 4 k-points) and 66 s (48 k-points, bands at 1 k-point) on 16 vCPUs (Intel Xeon).", "r²SCAN+SOC single point with band energies (12 atoms, 24 k-points, with a search for the band edges over many further k-points): 16 s on 16 vCPUs (Intel Xeon).", "HSE06+SOC single point (12 atoms, 12 k-points): 45 s on 16 vCPUs (AMD EPYC).", "r²SCAN single point, 2 runs (12 atoms): 21 s (48 k-points) and 34 s (120 k-points) on 4 vCPUs (Intel Xeon).", "r²SCAN single point with band energies (12 atoms, 48 k-points, bands at 52 k-points): 12 s on 16 vCPUs (Intel Xeon).", "r²SCAN single point with band energies (12 atoms, 48 k-points, bands at 8 k-points): 27 s on 4 vCPUs (Intel Xeon).", "Together these used 50 vCPU-minutes."]}}